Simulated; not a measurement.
{"formula": "Ca2ZnMoO6", "space_group": "P2_1/c", "property": "elastic stiffness", "method": {"name": "r²SCAN, from the stresses under strains of about 1% with the atoms relaxed, at 0 K", "program": "dft", "known_error": "In our tests of r²SCAN on semiconductors and insulators without moments, the bulk modulus was typically 6% from the measured one (167 crystals), and the shear modulus 4%, mostly too high (57)."}, "notes": ["The constants are the independent ones, in Voigt's notation, with x along a and y in the plane of a and b.", "The first three moduli are a polycrystal's, as Hill's means of Reuss's and Voigt's bounds, and they give the sound speeds and the Debye temperature. The hydrostatic bulk modulus is a single crystal's, in the limit of zero pressure. The minimum conductivity is Cahill's estimate of what vibrations alone would carry in the same solid fully disordered, at high temperature, and isn't the crystal's.", "An elastically stable crystal can still have unstable vibrations.", "The remaining notes are on the crystal's structure and ground state.", "The gap in r²SCAN is typically 20 to 30% too narrow, by our tests."], "values": {"bulk_modulus_GPa": 155, "shear_modulus_GPa": 67.7, "young_modulus_GPa": 177, "poisson_ratio": 0.31, "elastically_stable": true, "elastic_constants_GPa": {"C11": 240, "C12": 105, "C13": 113, "C22": 242, "C23": 123, "C33": 232, "C44": 94.8, "C55": 77.0, "C66": 51.3, "C15": 5.1, "C25": -1.4, "C35": 5.5, "C46": 2.3}, "density_g_per_cm3": 4.84, "hydrostatic_bulk_modulus_GPa": 155, "bulk_modulus_bounds_GPa": [155, 155], "shear_modulus_bounds_GPa": [65.9, 69.4], "universal_anisotropy_index": 0.26, "bulk_over_shear_modulus": 2.29, "young_moduli_along_x_y_z_GPa": [173, 164, 150], "linear_compressibilities_along_x_y_z_per_TPa": [2.27, 2.07, 2.12], "longitudinal_sound_speed_km_per_s": 7.12, "transverse_sound_speed_km_per_s": 3.74, "mean_sound_speed_km_per_s": 4.18, "debye_temperature_K": 550, "minimum_lattice_thermal_conductivity_W_per_m_K": 1.6}, "structure": {"cell": {"a": 5.393, "b": 5.59, "c": 9.36, "beta": 124.9}, "sites": [["Ca", "4e", 0.2341, 0.0569, 0.7476], ["Zn", "2a", 0, 0, 0], ["Mo", "2d", 0.5, 0, 0.5], ["O", "4e", 0.1667, 0.1906, 0.4546], ["O", "4e", 0.2618, 0.716, 0.4483], ["O", "4e", 0.3533, 0.03, 0.2599]], "relaxed_in": "r²SCAN", "starting_structure": "a calculated one from the Alexandria database"}, "ground_state": {"method": "r²SCAN", "program": "dft", "energy_above_hull_meV_per_atom": 33, "magnetic_order": "none"}, "run_times": {"this_property": ["r²SCAN relaxation in a fixed cell for the elastic constants, 9 runs (20 atoms, 90 k-points): from 8 s (4 steps) to 22 s (5 steps) on 16 vCPUs (AMD EPYC), summing to 2.3 min."]}}